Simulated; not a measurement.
{"formula": "TiV6Cr2", "space_group": "C2/m", "property": "plasma frequency and Fermi velocity", "method": {"name": "r²SCAN", "program": "The DFT code and BoltzTraP2 26.3.1", "known_error": "In our tests on 28 metals, its plasma frequencies missed the measured ones by 13% in the median and were mostly too high, most of all in the magnets Fe and FeSn, at 1.7 and 2.6 times the measured."}, "notes": ["BoltzTraP2 interpolated the bands from 3692 irreducible k-points. The sums over the Fermi surface are at 300 K, without spin–orbit coupling. The plasma frequency is Drude's, unscreened. All electrons are taken to have one mean free path λ, which isn't calculated. Correlations that make electrons heavier are left out.", "These are the figures of the magnetic order that is given, and can change much with that order.", "The remaining notes are on the crystal's structure and ground state.", "r²SCAN puts the magnetic metals Cr, Fe and Co too low in energy beside many of their compounds, so one that has been made can seem unstable, most of all where that element is among its competing phases."], "caution": "The crystal's structure or ground state is in some doubt; see the notes after the results.", "structure": {"cell": {"a": 9.454, "b": 2.958, "c": 9.019, "beta": 108.12}, "sites": [["Ti", "2a", 0, 0, 0], ["V", "4i", 0.0078, 0, 0.3331], ["V", "4i", 0.3226, 0, 0.1205], ["V", "4i", 0.3324, 0, 0.4397], ["Cr", "4i", 0.3276, 0, 0.7691]], "relaxed_in": "r²SCAN", "starting_structure": "a calculated one from the Alexandria database"}, "values": {"plasma_frequency_eV": 4.31, "rms_fermi_velocity_1e5_m_per_s": 2.76, "resistivity_times_mean_free_path_1e-16_ohm_m2": 7.92, "lowest_plasma_frequency_eV": 3.45, "highest_plasma_frequency_eV": 5.48, "resistivity_times_mean_free_path_along_best_axis_1e-16_ohm_m2": 4.88, "resistivity_times_mean_free_path_along_worst_axis_1e-16_ohm_m2": 12.3, "spin_polarisation_of_current_percent": 9}, "ground_state": {"method": "r²SCAN", "program": "dft", "energy_above_hull_meV_per_atom": 45, "magnetic_order": "ferrimagnetic", "kind_of_order_is_decided_in_this_method": false}, "notes_on_the_results": {"notes": ["The plasma frequency is 5.48 eV along b, 3.72 at 15° from c and 3.45 at 15° from the normal to the bc plane, with a root mean square of 4.31.", "The resistivity times λ is 4.88 × 10⁻¹⁶ Ω m² along b, 10.8 at 13° from [10−1] and 12.3 at 10° from [101], with a harmonic mean of 7.92.", "The mean plasma frequency is 3.18 eV for the majority spin and 2.91 eV for the minority spin, which add in squares. In these sums the two spins have 0.66 and 0.59 states per eV and atom, with root-mean-square velocities of 2.79 and 2.71 × 10⁵ m/s. With one relaxation time, the current's spin polarisation is 9%, in favour of the majority spin.", "The remaining notes are on the crystal's structure and ground state.", "The magnetic order is undecided, since the lowest states are too close to rank with confidence. DFT often gives a metal weak moments that the real one lacks, so this one's may not be real."]}, "run_times": {"this_property": ["r²SCAN single point with band energies, 13 runs (9 atoms, 960 k-points, spin-polarised): from 37 s (bands at 198 k-points) to 61 s (bands at 482 k-points) on 16 vCPUs (AMD EPYC), summing to 9.9 min.", "BoltzTraP2, band interpolation and Boltzmann transport, 3 runs (9 atoms, 24 bands): from 10 s (198 irreducible k-points) to 19 s (1,301 irreducible k-points) on 4 vCPUs (AMD EPYC), summing to 40 s.", "BoltzTraP2, band interpolation and Boltzmann transport (9 atoms, 24 bands, 3,692 irreducible k-points): 40 s on 32 vCPUs (Intel Xeon).", "Together these used 3.0 vCPU-hours."]}}